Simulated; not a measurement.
{"formula": "NiPtZn3", "space_group": "C2/c", "property": "relaxed structure and formation energy", "method": {"name": "r²SCAN", "program": "our DFT code", "known_error": "On alloys and other crystals with few anions or none in our tests, it missed measured formation enthalpies by 0.05 eV per atom and volumes by 1.5% on average. Its competing phases and elements may have used any of our builds. Put on one zero, their energies agreed within 0.13 meV per atom in nine of ten, but about one magnetic run in fifty ended in another state."}, "notes": ["A learned potential took the relaxation's first steps, and DFT finished it. No distortion of lower symmetry was looked for, except any that an order of spins or orbitals brings, so the crystal may be unstable against one.", "The values with spin–orbit coupling rest on a further run, with no atom moved. All the others leave it out. In our tests on six compounds, our DFT code and VASP differed by 0.01 eV per atom on average in the coupling's effect on the formation energy.", "The hull is built from a list of measured and predicted phases of these elements, in the same method. Most of those were relaxed by a learned potential and then loosely by DFT, which in a few left the potential's cell as it was.", "In our tests the cohesive energies of 22 transition metals missed by 0.4 eV per atom on average, and a compound carries its elements' errors in proportion.", "The states at the Fermi level are averaged over about 0.1 eV.", "A label such as Zn1 counts that element's sites, in the structure's order.", "The formation energy is relative to ferromagnetic fcc Ni, fcc Pt and hcp Zn.", "Our list of phases has no other structure of this formula, so none was compared."], "values": {"formation_energy_eV_per_atom": -0.375, "energy_above_hull_meV_per_atom": 34, "cohesive_energy_eV_per_atom": 3.32, "band_gap_eV": 0.0, "states_at_fermi_level_per_eV_per_atom": 0.28, "unenhanced_sommerfeld_coefficient_mJ_per_K2_per_mol_of_atoms": 0.65, "density_g_per_cm3": 11.38, "volume_Å3_per_atom": 13.13, "magnetic_order": "none", "formation_energy_with_spin_orbit_eV_per_atom": -0.364, "band_gap_with_spin_orbit_eV": 0.0, "states_at_fermi_level_with_spin_orbit_per_eV_per_atom": 0.28, "dimensions_of_bonding": 3, "is_polar": false, "nearest_neighbours_Å": {"Ni–Zn": 2.57, "Pt–Zn": 2.59}, "neighbours": {"Ni": "9 Zn at 2.57 to 2.69 Å and 3 Pt (2 at 2.73 and 1 at 2.79 Å) [cuboctahedron]", "Pt": "9 Zn at 2.59 to 2.78 Å and 3 Ni (2 at 2.73 and 1 at 2.79 Å) [cuboctahedron]", "Zn1": "2 Ni at 2.57 Å, 3 Pt (2 at 2.59 and 1 at 2.78 Å) and 7 Zn at 2.63 to 2.73 Å [cuboctahedron]", "Zn2": "4 Pt (2 at 2.61 and 2 at 2.62 Å), 4 Ni (2 at 2.63 and 2 at 2.64 Å) and 4 Zn (1 at 2.70 and 3 at 2.73 Å) [cuboctahedron]", "Zn3": "3 Ni (2 at 2.59 and 1 at 2.69 Å), 2 Pt at 2.61 Å and 7 Zn (2 at 2.61, 2 at 2.63 and 3 at 2.73 Å) [cuboctahedron]"}, "shortest_distances_of_other_pairs_Å": {"Pt–Pt": 3.87, "Ni–Ni": 3.93}, "lowest_mixture_of_other_formulas": [{"formula": "PtZn2", "space_group": "Cmcm", "share_of_atoms": 0.6, "formation_energy_eV_per_atom": -0.512, "structure_is_from": "Alexandria"}, {"formula": "NiZn", "space_group": "P4/mmm", "share_of_atoms": 0.4, "formation_energy_eV_per_atom": -0.254, "structure_is_from": "the Materials Project"}], "energy_above_that_mixture_meV_per_atom": 34}, "structure": {"cell": {"a": 4.447, "b": 13.692, "c": 4.453, "beta": 104.46}, "sites": [["Ni", "4e", 0, 0.1468, 0.25], ["Pt", "4e", 0, 0.3502, 0.25], ["Zn", "4e", 0, 0.553, 0.25], ["Zn", "4e", 0, 0.7506, 0.25], ["Zn", "4e", 0, 0.9501, 0.25]], "relaxed_in": "r²SCAN", "before_relaxation": {"source": "a calculated one from the Alexandria database", "space_group": "C2/c", "cell": {"a": 4.531, "b": 13.813, "c": 4.535, "beta": 105.4}, "sites": [["Ni", "4e", 0, 0.1467, 0.25], ["Pt", "4e", 0, 0.35, 0.25], ["Zn", "4e", 0, 0.5533, 0.25], ["Zn", "4e", 0, 0.7506, 0.25], ["Zn", "4e", 0, 0.9493, 0.25]]}}, "notes_on_the_results": {"notes": ["No lower state came from starting with parallel or opposed spins."]}, "run_times": {"relaxation_and_ground_state": ["The learned potential PET-OMat, first guess at the structure, which DFT may not use (10 atoms): 11 s on 4 vCPUs (AMD EPYC).", "Our DFT code, r²SCAN single point, 2 runs (10 atoms): 13 s (240 k-points, light settings) and 17 s (75 k-points, spin-polarised) on 4 vCPUs (AMD EPYC).", "Our DFT code, r²SCAN single point, 9 runs: from 9 s (10 atoms, 240 k-points, spin-polarised, light settings) to 26 s (20 atoms, 120 k-points, spin-polarised, light settings) on 16 vCPUs (AMD EPYC), summing to 2.5 min.", "Our DFT code, r²SCAN relaxation, 2 runs (10 atoms): 15 s (336 k-points, 6 steps) and 22 s (756 k-points, 5 steps) on 16 vCPUs (AMD EPYC).", "Our DFT code, r²SCAN single point with band energies (10 atoms, 336 k-points, bands at 474 k-points): 14 s on 16 vCPUs (AMD EPYC).", "Our DFT code, r²SCAN single point with density of states (10 atoms, 160 k-points, 1,280-point k-mesh for the density of states): 11 s on 16 vCPUs (AMD EPYC).", "Our DFT code, r²SCAN+SOC single point with density of states (10 atoms, 160 k-points, 1,280-point k-mesh for the density of states): 27 s on 16 vCPUs (AMD EPYC).", "Together these used 66 vCPU-minutes."]}}